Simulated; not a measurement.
{"series": "dissociative adsorption, as the site changes (reaction: Zn(CH₃)₂(g) → ZnCH₃* + CH₃*; crystal: InAs; face: (001)-β2(2×4); cover of the other sites: none)", "what_changes": "the site", "about": "These values are gathered from the members' own records, and the series may have further members that aren't given here. A pair of members is compared in the methods that have both. The methods disagree on it if two put it in opposite orders, each by more than any stated margin, and it's otherwise too close to tell if one is within that margin. Signs are counted likewise. A percentage is null where the mean size is within the margin. Agreement between methods doesn't show that they're right.", "quantities": [{"quantity": "the adsorption energy, in eV", "methods_and_checks": ["Plane-wave PAW DFT on slabs in the DFT code, with no zero-point terms. A learned potential proposed the structures, r²SCAN+rVV10 converged them, and any other method is a single point on those. This sort of step missed our check against measurements. Against 3 measured activation energies of hydrides' and HCl's sticking on Si(001) and Ge(001), with zero-point terms added and the lowest of our mechanisms for each, r²SCAN+rVV10 was off by 0.33 eV on average (98% of their mean size), and too low in each. On the same structures the error was 0.26 eV (77%) in HSE06-D3(BJ), 0.21 eV (62%) in rev-vdW-DF2, 0.19 eV (57%) in RPBE. An apparent activation energy of sticking is only a rough measure of the saddle's energy from the gas. RPBE has no dispersion term, so can put a state that dispersion binds, as it does a large adsorbed molecule, far too high. The methods' agreement is therefore also counted without it."], "members": [{"member": "at a threefold atom at the trench's edge and the dimer atom that it bears (bare In and bare As)", "r²SCAN+rVV10": -0.86, "HSE06-D3(BJ)": -0.96, "rev-vdW-DF2": -0.56, "RPBE": 0.34}, {"member": "at the two atoms of one dimer (bare As and bare As)", "note": "Its own record lists a doubt.", "r²SCAN+rVV10": -0.83, "HSE06-D3(BJ)": -0.94, "rev-vdW-DF2": -0.55, "RPBE": 0.32}], "agreement": {"margin": 0.03, "all methods but RPBE": {"on_each_member's_sign": {"agree": 2, "disagree": 0}, "on_each_pair's_order": {"agree": 0, "disagree": 0, "too_close_to_tell": 1}}, "all methods": {"on_each_member's_sign": {"agree": 0, "disagree": 2}, "on_each_pair's_order": {"agree": 0, "disagree": 0, "too_close_to_tell": 1}}, "HSE06-D3(BJ) against r²SCAN+rVV10": {"on_each_member's_sign": {"agree": 2, "disagree": 0}, "on_each_pair's_order": {"agree": 0, "disagree": 0, "too_close_to_tell": 1}, "mean_difference": -0.105, "mean_absolute_difference_as_percent_of_the_mean_size": 12.4, "mean_absolute_difference_in_changes_between_members_as_percent_of_their_mean_size": 33.3}, "rev-vdW-DF2 against r²SCAN+rVV10": {"on_each_member's_sign": {"agree": 2, "disagree": 0}, "on_each_pair's_order": {"agree": 0, "disagree": 0, "too_close_to_tell": 1}, "mean_difference": 0.29, "mean_absolute_difference_as_percent_of_the_mean_size": 34.3, "mean_absolute_difference_in_changes_between_members_as_percent_of_their_mean_size": 66.7}, "RPBE against r²SCAN+rVV10": {"on_each_member's_sign": {"agree": 0, "disagree": 2}, "on_each_pair's_order": {"agree": 0, "disagree": 0, "too_close_to_tell": 1}, "mean_difference": 1.17, "mean_absolute_difference_as_percent_of_the_mean_size": 139.1, "mean_absolute_difference_in_changes_between_members_as_percent_of_their_mean_size": 166.7}}}, {"quantity": "the reaction energy, in eV", "methods_and_checks": ["Plane-wave PAW DFT on slabs in the DFT code, with no zero-point terms. A learned potential proposed the structures, r²SCAN+rVV10 converged them, and any other method is a single point on those. This sort of step missed our check against measurements. Against 3 measured activation energies of hydrides' and HCl's sticking on Si(001) and Ge(001), with zero-point terms added and the lowest of our mechanisms for each, r²SCAN+rVV10 was off by 0.33 eV on average (98% of their mean size), and too low in each. On the same structures the error was 0.26 eV (77%) in HSE06-D3(BJ), 0.21 eV (62%) in rev-vdW-DF2, 0.19 eV (57%) in RPBE. An apparent activation energy of sticking is only a rough measure of the saddle's energy from the gas. RPBE has no dispersion term, so can put a state that dispersion binds, as it does a large adsorbed molecule, far too high. The methods' agreement is therefore also counted without it."], "members": [{"member": "at a threefold atom at the trench's edge and the dimer atom that it bears (bare In and bare As)", "r²SCAN+rVV10": -0.99, "HSE06-D3(BJ)": -1.17, "rev-vdW-DF2": -0.75, "RPBE": -0.34}, {"member": "at the two atoms of one dimer (bare As and bare As)", "note": "Its own record lists a doubt.", "r²SCAN+rVV10": -1.15, "HSE06-D3(BJ)": -1.3, "rev-vdW-DF2": -0.81, "RPBE": -0.18}], "agreement": {"margin": 0.03, "all methods but RPBE": {"on_each_member's_sign": {"agree": 2, "disagree": 0}, "on_each_pair's_order": {"agree": 1, "disagree": 0}}, "all methods": {"on_each_member's_sign": {"agree": 2, "disagree": 0}, "on_each_pair's_order": {"agree": 0, "disagree": 1}}, "HSE06-D3(BJ) against r²SCAN+rVV10": {"on_each_member's_sign": {"agree": 2, "disagree": 0}, "on_each_pair's_order": {"agree": 1, "disagree": 0}, "mean_difference": -0.165, "mean_absolute_difference_as_percent_of_the_mean_size": 15.4, "mean_absolute_difference_in_changes_between_members_as_percent_of_their_mean_size": 18.7}, "rev-vdW-DF2 against r²SCAN+rVV10": {"on_each_member's_sign": {"agree": 2, "disagree": 0}, "on_each_pair's_order": {"agree": 1, "disagree": 0}, "mean_difference": 0.29, "mean_absolute_difference_as_percent_of_the_mean_size": 27.1, "mean_absolute_difference_in_changes_between_members_as_percent_of_their_mean_size": 62.5}, "RPBE against r²SCAN+rVV10": {"on_each_member's_sign": {"agree": 2, "disagree": 0}, "on_each_pair's_order": {"agree": 0, "disagree": 1}, "mean_difference": 0.81, "mean_absolute_difference_as_percent_of_the_mean_size": 75.7, "mean_absolute_difference_in_changes_between_members_as_percent_of_their_mean_size": 200.0}}}]}